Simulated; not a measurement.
{"material": "amorphous Ga₀.₇In₀.₃O₁.₀₉N₀.₂₇ on GaN", "family": "amorphous insulators on GaN and silicon carbide", "design": {"channel": "GaN", "host": "Ga", "guest": "In", "share": 0.3, "nitrogen": 0.2}, "what": "one periodic stack of amorphous Ga₀.₇In₀.₃O₁.₀₉N₀.₂₇ and GaN(0001), with two interfaces", "formula": "Ga160In17H18N137O69", "method": "Quenched from the melt with the learned potential PET-MAD, and partly relaxed in r²SCAN with the channel's inner planes held. The barriers use this stack's line-up, HSE06 edges for the channel, and dielectric-dependent PBE0 edges for the vibrating glass. The channel is two mirrored halves, whose backs are capped with hydrogen and face each other across a gap.", "check_against_measurements": {"summary": "Barriers for holes were compared with 18 photoemission values from three groups, mostly of simple oxides on GaN. A change of insulator within one group's values was 0.63 eV off, against 1.03 eV for predicting no change, but among the metal oxides alone it was hardly better than predicting no change. Barriers for electrons failed the same check (1.6 eV off, no better than no change), and oxynitrides, the interface's own dipole and the other properties are unchecked.", "properties": {"barrier for holes": {"bar": "missed, with an error in a change of 0.63 eV, where 0.5 was allowed and predicting no change gives 1.03", "least_change_taken_as_resolved": "0.65 eV"}}, "failed": {"barrier for electrons": "an error in a change of 1.63 eV, against a bar of 0.50 and 1.60 for predicting no change"}}, "known_limit": "Against 12 measured cases on GaN and SiC, ten of this method's conduction edges were within about 0.8 eV, as often high as low. MgO's was about 3 eV too low, and that of an oxide of Al and Ti 1.5 eV too high. So a change in the barrier for electrons between insulators was no better than predicting none.", "caveats": ["By our own rule, a cell is partly crystallised if its cations' strongest Bragg peak is over half a perfect crystal's. Glassy ones have 0.15 to 0.4 of it, and some lie between.", "The hybrid's gaps of these glasses can miss those of real films by about 2 eV either way. Silica's is 9.9 eV against a measured 8.9 (Afanas'ev and Stesmans, 2000), and MgO's barriers on GaN are 2.3 eV for holes and 0.1 for electrons, against a measured 1.2 and 2.8 (Supardan and colleagues, 2019)."], "against_photoemission": "This very pair wasn't compared. In the check's Ga₂O₃ on GaN, the insulator's conduction edge over the channel's valence edge is 0.38 eV below one group's measured value, and the barrier for holes is within 0.1 eV of one group's measured value. Nitrogen moves the valence edge, and this design may miss by another amount.", "quench_ps": 13.8, "partly_crystallised": false, "strongest_bragg_peak_of_the_cations": 0.163, "barriers_ev": {"electrons": -0.495, "holes": 0.009}, "r2scan_gap_at_one_k_point_ev": 1.357, "largest_force_left_ev_angstrom": 0.104, "structure_from_learned_potential": {"lattice_angstrom": [[9.567, 5.524, 0.0], [-9.567, 5.524, 0.0], [0.0, 0.0, 49.085]], "sites_fractional": [["Ga", 0.0043, 0.5008, 0.5688], ["Ga", 0.1709, 0.8334, 0.5715], ["Ga", 0.0045, 0.0068, 0.5718], ["Ga", 0.1733, 0.3364, 0.5715], ["Ga", 0.3433, 0.6675, 0.5685], ["Ga", 0.3381, 0.1688, 0.5749], ["Ga", 0.5036, 0.4969, 0.5706], ["Ga", 0.6704, 0.8341, 0.5698], ["Ga", 0.5025, 0.0017, 0.5716], ["Ga", 0.6729, 0.3376, 0.5732], ["Ga", 0.8362, 0.6721, 0.574], ["Ga", 0.8355, 0.1692, 0.5692], ["N", 0.1735, 0.6685, 0.5581], ["N", 0.336, 0.0013, 0.5593], ["N", 0.173, 0.168, 0.5589], ["N", 0.3392, 0.4996, 0.5572], ["N", 0.5062, 0.839, 0.5577], ["N", 0.504, 0.3311, 0.5591], ["N", 0.6702, 0.667, 0.5582], ["N", 0.8356, 0.0015, 0.5578], ["N", 0.6664, 0.169, 0.5583], ["N", 0.8373, 0.5064, 0.5591], ["N", 0.0045, 0.8371, 0.5598], ["N", 0.0044, 0.3334, 0.5575], ["Ga", 0.1676, 0.6675, 0.5183], ["Ga", 0.3338, 0.001, 0.5193], ["Ga", 0.1681, 0.1667, 0.5193], ["Ga", 0.3339, 0.4991, 0.5181], ["Ga", 0.5012, 0.8349, 0.5181], ["Ga", 0.5001, 0.3321, 0.5193], ["Ga", 0.6673, 0.6662, 0.5187], ["Ga", 0.8339, 0.0001, 0.5183], ["Ga", 0.6659, 0.1673, 0.5187], ["Ga", 0.8327, 0.501, 0.5191], ["Ga", 0.0001, 0.8335, 0.5195], ["Ga", 0.0011, 0.3331, 0.5181], ["N", 0.0, 0.5, 0.5057], ["N", 0.1667, 0.8333, 0.5057], ["N", 0.0, 0.0, 0.5057], ["N", 0.1667, 0.3333, 0.5057], ["N", 0.3333, 0.6667, 0.5057], ["N", 0.3333, 0.1667, 0.5057], ["N", 0.5, 0.5, 0.5057], ["N", 0.6667, 0.8333, 0.5057], ["N", 0.5, 0.0, 0.5057], ["N", 0.6667, 0.3333, 0.5057], ["N", 0.8333, 0.6667, 0.5057], ["N", 0.8333, 0.1667, 0.5057], ["Ga", 0.0, 0.5, 0.4658], ["Ga", 0.1667, 0.8333, 0.4658], ["Ga", 0.0, 0.0, 0.4658], ["Ga", 0.1667, 0.3333, 0.4658], ["Ga", 0.3333, 0.6667, 0.4658], ["Ga", 0.3333, 0.1667, 0.4658], ["Ga", 0.5, 0.5, 0.4658], ["Ga", 0.6667, 0.8333, 0.4658], ["Ga", 0.5, 0.0, 0.4658], ["Ga", 0.6667, 0.3333, 0.4658], ["Ga", 0.8333, 0.6667, 0.4658], ["Ga", 0.8333, 0.1667, 0.4658], ["N", 0.1667, 0.6667, 0.4527], ["N", 0.3333, 1.0, 0.4527], ["N", 0.1667, 0.1667, 0.4527], ["N", 0.3333, 0.5, 0.4527], ["N", 0.5, 0.8333, 0.4527], ["N", 0.5, 0.3333, 0.4527], ["N", 0.6667, 0.6667, 0.4527], ["N", 0.8333, 1.0, 0.4527], ["N", 0.6667, 0.1667, 0.4527], ["N", 0.8333, 0.5, 0.4527], ["N", 0.0, 0.8333, 0.4527], ["N", 1.0, 0.3333, 0.4527], ["Ga", 0.1667, 0.6667, 0.4129], ["Ga", 0.3333, 1.0, 0.4129], ["Ga", 0.1667, 0.1667, 0.4129], ["Ga", 0.3333, 0.5, 0.4129], ["Ga", 0.5, 0.8333, 0.4129], ["Ga", 0.5, 0.3333, 0.4129], ["Ga", 0.6667, 0.6667, 0.4129], ["Ga", 0.8333, 1.0, 0.4129], ["Ga", 0.6667, 0.1667, 0.4129], ["Ga", 0.8333, 0.5, 0.4129], ["Ga", 0.0, 0.8333, 0.4129], ["Ga", 1.0, 0.3333, 0.4129], ["N", 0.0, 0.5, 0.3998], ["N", 0.1667, 0.8333, 0.3998], ["N", 0.0, 0.0, 0.3998], ["N", 0.1667, 0.3333, 0.3998], ["N", 0.3333, 0.6667, 0.3998], ["N", 0.3333, 0.1667, 0.3998], ["N", 0.5, 0.5, 0.3998], ["N", 0.6667, 0.8333, 0.3998], ["N", 0.5, 0.0, 0.3998], ["N", 0.6667, 0.3333, 0.3998], ["N", 0.8333, 0.6667, 0.3998], ["N", 0.8333, 0.1667, 0.3998], ["Ga", 0.0, 0.5, 0.36], ["Ga", 0.1667, 0.8333, 0.36], ["Ga", 0.0, 0.0, 0.36], ["Ga", 0.1667, 0.3333, 0.36], ["Ga", 0.3333, 0.6667, 0.36], ["Ga", 0.3333, 0.1667, 0.36], ["Ga", 0.5, 0.5, 0.36], ["Ga", 0.6667, 0.8333, 0.36], ["Ga", 0.5, 0.0, 0.36], ["Ga", 0.6667, 0.3333, 0.36], ["Ga", 0.8333, 0.6667, 0.36], ["Ga", 0.8333, 0.1667, 0.36], ["N", 0.1667, 0.6667, 0.3469], ["N", 0.3333, 1.0, 0.3469], ["N", 0.1667, 0.1667, 0.3469], ["N", 0.3333, 0.5, 0.3469], ["N", 0.5, 0.8333, 0.3469], ["N", 0.5, 0.3333, 0.3469], ["N", 0.6667, 0.6667, 0.3469], ["N", 0.8333, 1.0, 0.3469], ["N", 0.6667, 0.1667, 0.3469], ["N", 0.8333, 0.5, 0.3469], ["N", 0.0, 0.8333, 0.3469], ["N", 1.0, 0.3333, 0.3469], ["H", 0.3333, 1.0, 0.3261], ["H", 0.1667, 0.1667, 0.3261], ["H", 0.3333, 0.5, 0.3261], ["H", 0.5, 0.8333, 0.3261], ["H", 0.6667, 0.6667, 0.3261], ["H", 0.6667, 0.1667, 0.3261], ["H", 0.8333, 0.5, 0.3261], ["H", 0.0, 0.8333, 0.3261], ["H", 1.0, 0.3333, 0.3261], ["Ga", 0.9974, 0.4879, 0.9973], ["Ga", 0.1647, 0.825, 0.0013], ["Ga", 0.0032, 0.9973, 0.0004], ["Ga", 0.1633, 0.321, 0.9953], ["Ga", 0.3319, 0.6626, 0.9998], ["Ga", 0.3323, 0.1606, 0.9995], ["Ga", 0.4874, 0.4892, 0.9989], ["Ga", 0.6632, 0.8285, 0.0059], ["Ga", 0.5005, 0.0022, 0.9983], ["Ga", 0.6705, 0.3438, 0.9992], ["Ga", 0.8324, 0.6656, 0.0011], ["Ga", 0.8278, 0.1645, 0.006], ["N", 0.1626, 0.6557, 0.0129], ["N", 0.3319, 0.9941, 0.013], ["N", 0.1669, 0.1627, 0.013], ["N", 0.3246, 0.4915, 0.0119], ["N", 0.4992, 0.833, 0.0132], ["N", 0.4981, 0.3307, 0.0132], ["N", 0.659, 0.659, 0.0128], ["N", 0.8315, 0.997, 0.0126], ["N", 0.6656, 0.1722, 0.0134], ["N", 0.8399, 0.5027, 0.0132], ["N", 0.9983, 0.8303, 0.014], ["N", 0.0008, 0.3248, 0.0127], ["Ga", 0.1656, 0.6646, 0.0525], ["Ga", 0.333, 0.9998, 0.0526], ["Ga", 0.1677, 0.1676, 0.0524], ["Ga", 0.3317, 0.4982, 0.052], ["Ga", 0.4979, 0.8334, 0.0533], ["Ga", 0.4997, 0.3328, 0.0526], ["Ga", 0.6653, 0.6634, 0.0534], ["Ga", 0.8347, 0.9999, 0.0541], ["Ga", 0.6647, 0.1677, 0.0534], ["Ga", 0.8349, 0.4999, 0.0526], ["Ga", 0.0003, 0.8329, 0.0532], ["Ga", 0.003, 0.3349, 0.0528], ["N", 0.0, 0.5, 0.066], ["N", 0.1667, 0.8333, 0.066], ["N", 0.0, 0.0, 0.066], ["N", 0.1667, 0.3333, 0.066], ["N", 0.3333, 0.6667, 0.066], ["N", 0.3333, 0.1667, 0.066], ["N", 0.5, 0.5, 0.066], ["N", 0.6667, 0.8333, 0.066], ["N", 0.5, 0.0, 0.066], ["N", 0.6667, 0.3333, 0.066], ["N", 0.8333, 0.6667, 0.066], ["N", 0.8333, 0.1667, 0.066], ["Ga", 0.0, 0.5, 0.1058], ["Ga", 0.1667, 0.8333, 0.1058], ["Ga", 0.0, 0.0, 0.1058], ["Ga", 0.1667, 0.3333, 0.1058], ["Ga", 0.3333, 0.6667, 0.1058], ["Ga", 0.3333, 0.1667, 0.1058], ["Ga", 0.5, 0.5, 0.1058], ["Ga", 0.6667, 0.8333, 0.1058], ["Ga", 0.5, 0.0, 0.1058], ["Ga", 0.6667, 0.3333, 0.1058], ["Ga", 0.8333, 0.6667, 0.1058], ["Ga", 0.8333, 0.1667, 0.1058], ["N", 0.1667, 0.6667, 0.1189], ["N", 0.3333, 1.0, 0.1189], ["N", 0.1667, 0.1667, 0.1189], ["N", 0.3333, 0.5, 0.1189], ["N", 0.5, 0.8333, 0.1189], ["N", 0.5, 0.3333, 0.1189], ["N", 0.6667, 0.6667, 0.1189], ["N", 0.8333, 1.0, 0.1189], ["N", 0.6667, 0.1667, 0.1189], ["N", 0.8333, 0.5, 0.1189], ["N", 0.0, 0.8333, 0.1189], ["N", 1.0, 0.3333, 0.1189], ["Ga", 0.1667, 0.6667, 0.1587], ["Ga", 0.3333, 1.0, 0.1587], ["Ga", 0.1667, 0.1667, 0.1587], ["Ga", 0.3333, 0.5, 0.1587], ["Ga", 0.5, 0.8333, 0.1587], ["Ga", 0.5, 0.3333, 0.1587], ["Ga", 0.6667, 0.6667, 0.1587], ["Ga", 0.8333, 1.0, 0.1587], ["Ga", 0.6667, 0.1667, 0.1587], ["Ga", 0.8333, 0.5, 0.1587], ["Ga", 0.0, 0.8333, 0.1587], ["Ga", 1.0, 0.3333, 0.1587], ["N", 0.0, 0.5, 0.1718], ["N", 0.1667, 0.8333, 0.1718], ["N", 0.0, 0.0, 0.1718], ["N", 0.1667, 0.3333, 0.1718], ["N", 0.3333, 0.6667, 0.1718], ["N", 0.3333, 0.1667, 0.1718], ["N", 0.5, 0.5, 0.1718], ["N", 0.6667, 0.8333, 0.1718], ["N", 0.5, 0.0, 0.1718], ["N", 0.6667, 0.3333, 0.1718], ["N", 0.8333, 0.6667, 0.1718], ["N", 0.8333, 0.1667, 0.1718], ["Ga", 0.0, 0.5, 0.2116], ["Ga", 0.1667, 0.8333, 0.2116], ["Ga", 0.0, 0.0, 0.2116], ["Ga", 0.1667, 0.3333, 0.2116], ["Ga", 0.3333, 0.6667, 0.2116], ["Ga", 0.3333, 0.1667, 0.2116], ["Ga", 0.5, 0.5, 0.2116], ["Ga", 0.6667, 0.8333, 0.2116], ["Ga", 0.5, 0.0, 0.2116], ["Ga", 0.6667, 0.3333, 0.2116], ["Ga", 0.8333, 0.6667, 0.2116], ["Ga", 0.8333, 0.1667, 0.2116], ["N", 0.1667, 0.6667, 0.2247], ["N", 0.3333, 1.0, 0.2247], ["N", 0.1667, 0.1667, 0.2247], ["N", 0.3333, 0.5, 0.2247], ["N", 0.5, 0.8333, 0.2247], ["N", 0.5, 0.3333, 0.2247], ["N", 0.6667, 0.6667, 0.2247], ["N", 0.8333, 1.0, 0.2247], ["N", 0.6667, 0.1667, 0.2247], ["N", 0.8333, 0.5, 0.2247], ["N", 0.0, 0.8333, 0.2247], ["N", 1.0, 0.3333, 0.2247], ["H", 0.3333, 1.0, 0.2455], ["H", 0.1667, 0.1667, 0.2455], ["H", 0.3333, 0.5, 0.2455], ["H", 0.5, 0.8333, 0.2455], ["H", 0.6667, 0.6667, 0.2455], ["H", 0.6667, 0.1667, 0.2455], ["H", 0.8333, 0.5, 0.2455], ["H", 0.0, 0.8333, 0.2455], ["H", 1.0, 0.3333, 0.2455], ["Ga", 0.3258, 0.2957, 0.9409], ["O", 0.7338, 0.7235, 0.7705], ["O", 0.5197, 0.5015, 0.6082], ["In", 0.8027, 0.2289, 0.7339], ["O", 0.7621, 0.9903, 0.6489], ["N", 0.032, 0.904, 0.9148], ["O", 0.1994, 0.1936, 0.9085], ["In", 0.881, 0.9066, 0.7003], ["Ga", 0.3982, 0.8512, 0.8829], ["In", 0.8634, 0.7197, 0.8958], ["O", 0.0057, 0.5521, 0.8558], ["Ga", 0.0311, 0.521, 0.7866], ["O", 0.874, 0.09, 0.7631], ["Ga", 0.0363, 0.2548, 0.7703], ["O", 0.2859, 0.954, 0.6631], ["N", 0.9301, 0.1435, 0.911], ["O", 0.5868, 0.9121, 0.8725], ["Ga", 0.1181, 0.512, 0.8768], ["Ga", 0.1434, 0.8436, 0.7898], ["Ga", 0.8565, 0.1513, 0.6695], ["In", 0.5062, 0.3318, 0.6338], ["O", 0.345, 0.1642, 0.9623], ["O", 0.1291, 0.478, 0.912], ["O", 0.9818, 0.0334, 0.6087], ["Ga", 0.5017, 0.3515, 0.8302], ["Ga", 0.3732, 0.4327, 0.7431], ["N", 0.4332, 0.8049, 0.7635], ["O", 0.7307, 0.3139, 0.911], ["O", 0.4052, 0.2736, 0.7413], ["O", 0.2731, 0.6844, 0.8642], ["N", 0.3462, 0.159, 0.6135], ["Ga", 0.5131, 0.6549, 0.6221], ["Ga", 0.2801, 0.8056, 0.742], ["Ga", 0.0942, 0.2094, 0.7084], ["In", 0.0805, 0.4678, 0.6788], ["In", 0.2205, 0.0829, 0.747], ["O", 0.3678, 0.5882, 0.7247], ["N", 0.1121, 0.0438, 0.7097], ["O", 0.1956, 0.3487, 0.608], ["In", 0.5002, 0.0144, 0.779], ["O", 0.7951, 0.8632, 0.8821], ["O", 0.0134, 0.4996, 0.6062], ["N", 0.262, 0.6477, 0.665], ["Ga", 0.9938, 0.8027, 0.9478], ["Ga", 0.7545, 0.3604, 0.6791], ["N", 0.5292, 0.7101, 0.8165], ["Ga", 0.8624, 0.3555, 0.6257], ["Ga", 0.3842, 0.6659, 0.7913], ["Ga", 0.5956, 0.6095, 0.7967], ["O", 0.6315, 0.3931, 0.8582], ["O", 0.7637, 0.5041, 0.7482], ["O", 0.4996, 0.9939, 0.6116], ["O", 0.8718, 0.8238, 0.6606], ["Ga", 0.7088, 0.3891, 0.7787], ["In", 0.9613, 0.6076, 0.728], ["Ga", 0.8437, 0.4397, 0.9383], ["Ga", 0.8369, 0.8873, 0.6282], ["O", 0.3996, 0.162, 0.8187], ["Ga", 0.0716, 0.1969, 0.8812], ["N", 0.2912, 0.9572, 0.7639], ["N", 0.8925, 0.1321, 0.7055], ["O", 0.1047, 0.2535, 0.8039], ["O", 0.9902, 0.9657, 0.9639], ["N", 0.6821, 0.3824, 0.9616], ["O", 0.8539, 0.4117, 0.8019], ["In", 0.8145, 0.6237, 0.6485], ["Ga", 0.7368, 0.9651, 0.9016], ["Ga", 0.0322, 0.0685, 0.9317], ["O", 0.8118, 0.6838, 0.9637], ["N", 0.1556, 0.2807, 0.9569], ["O", 0.6756, 0.7928, 0.7204], ["O", 0.6399, 0.8594, 0.9303], ["N", 0.639, 0.4693, 0.8051], ["Ga", 0.0922, 0.2055, 0.6296], ["O", 0.643, 0.2601, 0.708], ["Ga", 0.9025, 0.904, 0.8515], ["O", 0.8157, 0.1842, 0.6061], ["N", 0.9927, 0.4445, 0.959], ["In", 0.5371, 0.1831, 0.9425], ["Ga", 0.0377, 0.3252, 0.9365], ["O", 0.7262, 0.2078, 0.6555], ["Ga", 0.7053, 0.6394, 0.7344], ["O", 0.4318, 0.8711, 0.7107], ["O", 0.956, 0.6243, 0.9235], ["O", 0.1338, 0.7891, 0.9647], ["Ga", 0.2084, 0.4121, 0.8261], ["Ga", 0.2941, 0.811, 0.6841], ["Ga", 0.6119, 0.8777, 0.8354], ["O", 0.1589, 0.7494, 0.7111], ["O", 0.6638, 0.8269, 0.6081], ["O", 0.9929, 0.2983, 0.6481], ["O", 0.8053, 0.941, 0.8251], ["O", 0.8649, 0.7138, 0.7128], ["O", 0.0188, 0.6796, 0.8082], ["Ga", 0.3306, 0.9933, 0.6256], ["Ga", 0.6194, 0.3761, 0.895], ["O", 0.4746, 0.4789, 0.9605], ["In", 0.1917, 0.1359, 0.8208], ["O", 0.2568, 0.8692, 0.8214], ["O", 0.3684, 0.6668, 0.6059], ["O", 0.3368, 0.3546, 0.8339], ["O", 0.1736, 0.2761, 0.745], ["Ga", 0.5093, 0.7778, 0.7307], ["N", 0.1989, 0.5613, 0.8082], ["O", 0.0733, 0.9763, 0.7886], ["O", 0.3418, 0.8018, 0.9178], ["O", 0.4226, 0.5225, 0.7761], ["O", 0.3973, 0.2461, 0.6778], ["O", 0.117, 0.3582, 0.8605], ["O", 0.6548, 0.208, 0.7645], ["O", 0.6991, 0.3602, 0.6108], ["O", 0.5402, 0.4982, 0.716], ["O", 0.5504, 0.6393, 0.6569], ["O", 0.2001, 0.375, 0.69], ["Ga", 0.5101, 0.3143, 0.7092], ["O", 0.6533, 0.442, 0.6648], ["O", 0.8838, 0.7259, 0.8533], ["O", 0.3475, 0.6875, 0.9631], ["In", 0.1929, 0.6449, 0.6255], ["O", 0.9139, 0.4207, 0.7052], ["O", 0.1017, 0.673, 0.7611], ["O", 0.551, 0.0018, 0.8202], ["O", 0.9866, 0.381, 0.7584], ["Ga", 0.2249, 0.0815, 0.6771], ["In", 0.4014, 0.5516, 0.6849], ["Ga", 0.6508, 0.5282, 0.948], ["N", 0.382, 0.01, 0.8751], ["O", 0.8448, 0.7195, 0.6107], ["Ga", 0.1621, 0.6824, 0.8338], ["Ga", 0.6691, 0.0546, 0.6274], ["In", 0.1638, 0.6459, 0.9394], ["In", 0.8302, 0.5368, 0.8329], ["In", 0.855, 0.9253, 0.7847], ["O", 0.6768, 0.5542, 0.9106], ["O", 0.0977, 0.1164, 0.6595], ["O", 0.4605, 0.2816, 0.9161], ["N", 0.084, 0.0597, 0.8579], ["Ga", 0.4118, 0.0225, 0.8381], ["N", 0.5383, 0.0184, 0.9615], ["Ga", 0.4829, 0.8493, 0.9439], ["O", 0.91, 0.496, 0.6549], ["O", 0.1988, 0.8258, 0.6093], ["In", 0.2087, 0.0149, 0.8892]]}, "structure_after_r2scan": {"lattice_angstrom": [[9.567, 5.524, 0.0], [-9.567, 5.524, 0.0], [0.0, 0.0, 49.085]], "sites_fractional": [["Ga", 0.0019, 0.501, 0.569], ["Ga", 0.1689, 0.8341, 0.5715], ["Ga", 0.0019, 0.0075, 0.5719], ["Ga", 0.1714, 0.3372, 0.5717], ["Ga", 0.3405, 0.6678, 0.5689], ["Ga", 0.3363, 0.1695, 0.5747], ["Ga", 0.5022, 0.4981, 0.5707], ["Ga", 0.6682, 0.8345, 0.57], ["Ga", 0.5, 0.0019, 0.5719], ["Ga", 0.6705, 0.3381, 0.5733], ["Ga", 0.8345, 0.673, 0.5741], ["Ga", 0.8331, 0.1697, 0.5696], ["N", 0.1713, 0.6689, 0.5582], ["N", 0.3344, 0.0018, 0.5593], ["N", 0.1708, 0.1688, 0.5591], ["N", 0.3374, 0.5004, 0.5573], ["N", 0.5039, 0.8391, 0.5579], ["N", 0.5024, 0.3322, 0.5591], ["N", 0.6686, 0.6678, 0.5583], ["N", 0.8333, 0.0021, 0.5579], ["N", 0.6641, 0.1692, 0.5584], ["N", 0.8353, 0.5068, 0.5591], ["N", 0.0027, 0.8382, 0.5599], ["N", 0.0023, 0.3338, 0.5577], ["Ga", 0.1673, 0.6674, 0.5184], ["Ga", 0.3337, 0.0011, 0.5193], ["Ga", 0.1679, 0.1669, 0.5194], ["Ga", 0.3337, 0.4992, 0.5182], ["Ga", 0.501, 0.835, 0.5183], ["Ga", 0.5, 0.3323, 0.5194], ["Ga", 0.6672, 0.6664, 0.5188], ["Ga", 0.8336, 0.0003, 0.5184], ["Ga", 0.6655, 0.1672, 0.5188], ["Ga", 0.8324, 0.5011, 0.5192], ["Ga", 0.9999, 0.8337, 0.5195], ["Ga", 0.0008, 0.3331, 0.5183], ["N", 0.0, 0.5, 0.5057], ["N", 0.1667, 0.8333, 0.5057], ["N", 0.0, 0.0, 0.5057], ["N", 0.1667, 0.3333, 0.5057], ["N", 0.3333, 0.6667, 0.5057], ["N", 0.3333, 0.1667, 0.5057], ["N", 0.5, 0.5, 0.5057], ["N", 0.6667, 0.8333, 0.5057], ["N", 0.5, 0.0, 0.5057], ["N", 0.6667, 0.3333, 0.5057], ["N", 0.8333, 0.6667, 0.5057], ["N", 0.8333, 0.1667, 0.5057], ["Ga", 0.0, 0.5, 0.4658], ["Ga", 0.1667, 0.8333, 0.4658], ["Ga", 0.0, 0.0, 0.4658], ["Ga", 0.1667, 0.3333, 0.4658], ["Ga", 0.3333, 0.6667, 0.4658], ["Ga", 0.3333, 0.1667, 0.4658], ["Ga", 0.5, 0.5, 0.4658], ["Ga", 0.6667, 0.8333, 0.4658], ["Ga", 0.5, 0.0, 0.4658], ["Ga", 0.6667, 0.3333, 0.4658], ["Ga", 0.8333, 0.6667, 0.4658], ["Ga", 0.8333, 0.1667, 0.4658], ["N", 0.1667, 0.6667, 0.4527], ["N", 0.3333, 1.0, 0.4527], ["N", 0.1667, 0.1667, 0.4527], ["N", 0.3333, 0.5, 0.4527], ["N", 0.5, 0.8333, 0.4527], ["N", 0.5, 0.3333, 0.4527], ["N", 0.6667, 0.6667, 0.4527], ["N", 0.8333, 1.0, 0.4527], ["N", 0.6667, 0.1667, 0.4527], ["N", 0.8333, 0.5, 0.4527], ["N", 0.0, 0.8333, 0.4527], ["N", 1.0, 0.3333, 0.4527], ["Ga", 0.1667, 0.6667, 0.4129], ["Ga", 0.3333, 1.0, 0.4129], ["Ga", 0.1667, 0.1667, 0.4129], ["Ga", 0.3333, 0.5, 0.4129], ["Ga", 0.5, 0.8333, 0.4129], ["Ga", 0.5, 0.3333, 0.4129], ["Ga", 0.6667, 0.6667, 0.4129], ["Ga", 0.8333, 1.0, 0.4129], ["Ga", 0.6667, 0.1667, 0.4129], ["Ga", 0.8333, 0.5, 0.4129], ["Ga", 0.0, 0.8333, 0.4129], ["Ga", 1.0, 0.3333, 0.4129], ["N", 0.0, 0.5, 0.3998], ["N", 0.1667, 0.8333, 0.3998], ["N", 0.0, 0.0, 0.3998], ["N", 0.1667, 0.3333, 0.3998], ["N", 0.3333, 0.6667, 0.3998], ["N", 0.3333, 0.1667, 0.3998], ["N", 0.5, 0.5, 0.3998], ["N", 0.6667, 0.8333, 0.3998], ["N", 0.5, 0.0, 0.3998], ["N", 0.6667, 0.3333, 0.3998], ["N", 0.8333, 0.6667, 0.3998], ["N", 0.8333, 0.1667, 0.3998], ["Ga", 0.0, 0.5, 0.36], ["Ga", 0.1667, 0.8333, 0.36], ["Ga", 0.0, 0.0, 0.36], ["Ga", 0.1667, 0.3333, 0.36], ["Ga", 0.3333, 0.6667, 0.36], ["Ga", 0.3333, 0.1667, 0.36], ["Ga", 0.5, 0.5, 0.36], ["Ga", 0.6667, 0.8333, 0.36], ["Ga", 0.5, 0.0, 0.36], ["Ga", 0.6667, 0.3333, 0.36], ["Ga", 0.8333, 0.6667, 0.36], ["Ga", 0.8333, 0.1667, 0.36], ["N", 0.1667, 0.6667, 0.3469], ["N", 0.3333, 1.0, 0.3469], ["N", 0.1667, 0.1667, 0.3469], ["N", 0.3333, 0.5, 0.3469], ["N", 0.5, 0.8333, 0.3469], ["N", 0.5, 0.3333, 0.3469], ["N", 0.6667, 0.6667, 0.3469], ["N", 0.8333, 1.0, 0.3469], ["N", 0.6667, 0.1667, 0.3469], ["N", 0.8333, 0.5, 0.3469], ["N", 0.0, 0.8333, 0.3469], ["N", 1.0, 0.3333, 0.3469], ["H", 0.3333, 1.0, 0.3261], ["H", 0.1667, 0.1667, 0.3261], ["H", 0.3333, 0.5, 0.3261], ["H", 0.5, 0.8333, 0.3261], ["H", 0.6667, 0.6667, 0.3261], ["H", 0.6667, 0.1667, 0.3261], ["H", 0.8333, 0.5, 0.3261], ["H", 0.0, 0.8333, 0.3261], ["H", 1.0, 0.3333, 0.3261], ["Ga", 0.9971, 0.4899, 0.9974], ["Ga", 0.1643, 0.827, 0.0013], ["Ga", 0.0033, 0.9995, 0.0005], ["Ga", 0.1624, 0.3226, 0.9953], ["Ga", 0.3318, 0.665, 0.9998], ["Ga", 0.3321, 0.1628, 0.9994], ["Ga", 0.4873, 0.4911, 0.999], ["Ga", 0.6634, 0.8303, 0.0053], ["Ga", 0.5007, 0.0049, 0.9982], ["Ga", 0.6701, 0.3463, 0.999], ["Ga", 0.8324, 0.6679, 0.001], ["Ga", 0.8273, 0.1662, 0.0054], ["N", 0.1626, 0.6579, 0.013], ["N", 0.3314, 0.9962, 0.013], ["N", 0.167, 0.165, 0.013], ["N", 0.3246, 0.4938, 0.0119], ["N", 0.4997, 0.8354, 0.0132], ["N", 0.4979, 0.3325, 0.0133], ["N", 0.6588, 0.6607, 0.0129], ["N", 0.8316, 0.9989, 0.0127], ["N", 0.6657, 0.1744, 0.0134], ["N", 0.84, 0.5049, 0.0132], ["N", 0.9982, 0.8322, 0.0141], ["N", 0.0005, 0.3267, 0.0126], ["Ga", 0.1655, 0.6648, 0.0524], ["Ga", 0.3329, 0.0, 0.0525], ["Ga", 0.1679, 0.1679, 0.0523], ["Ga", 0.3315, 0.4984, 0.0518], ["Ga", 0.4981, 0.8337, 0.0531], ["Ga", 0.4996, 0.333, 0.0525], ["Ga", 0.6651, 0.6637, 0.0533], ["Ga", 0.8346, 0.0002, 0.0539], ["Ga", 0.6649, 0.1681, 0.0531], ["Ga", 0.835, 0.5003, 0.0525], ["Ga", 0.0002, 0.833, 0.0532], ["Ga", 0.0029, 0.3348, 0.0526], ["N", 0.0, 0.5, 0.066], ["N", 0.1667, 0.8333, 0.066], ["N", 0.0, 0.0, 0.066], ["N", 0.1667, 0.3333, 0.066], ["N", 0.3333, 0.6667, 0.066], ["N", 0.3333, 0.1667, 0.066], ["N", 0.5, 0.5, 0.066], ["N", 0.6667, 0.8333, 0.066], ["N", 0.5, 0.0, 0.066], ["N", 0.6667, 0.3333, 0.066], ["N", 0.8333, 0.6667, 0.066], ["N", 0.8333, 0.1667, 0.066], ["Ga", 0.0, 0.5, 0.1058], ["Ga", 0.1667, 0.8333, 0.1058], ["Ga", 0.0, 0.0, 0.1058], ["Ga", 0.1667, 0.3333, 0.1058], ["Ga", 0.3333, 0.6667, 0.1058], ["Ga", 0.3333, 0.1667, 0.1058], ["Ga", 0.5, 0.5, 0.1058], ["Ga", 0.6667, 0.8333, 0.1058], ["Ga", 0.5, 0.0, 0.1058], ["Ga", 0.6667, 0.3333, 0.1058], ["Ga", 0.8333, 0.6667, 0.1058], ["Ga", 0.8333, 0.1667, 0.1058], ["N", 0.1667, 0.6667, 0.1189], ["N", 0.3333, 1.0, 0.1189], ["N", 0.1667, 0.1667, 0.1189], ["N", 0.3333, 0.5, 0.1189], ["N", 0.5, 0.8333, 0.1189], ["N", 0.5, 0.3333, 0.1189], ["N", 0.6667, 0.6667, 0.1189], ["N", 0.8333, 1.0, 0.1189], ["N", 0.6667, 0.1667, 0.1189], ["N", 0.8333, 0.5, 0.1189], ["N", 0.0, 0.8333, 0.1189], ["N", 1.0, 0.3333, 0.1189], ["Ga", 0.1667, 0.6667, 0.1587], ["Ga", 0.3333, 1.0, 0.1587], ["Ga", 0.1667, 0.1667, 0.1587], ["Ga", 0.3333, 0.5, 0.1587], ["Ga", 0.5, 0.8333, 0.1587], ["Ga", 0.5, 0.3333, 0.1587], ["Ga", 0.6667, 0.6667, 0.1587], ["Ga", 0.8333, 1.0, 0.1587], ["Ga", 0.6667, 0.1667, 0.1587], ["Ga", 0.8333, 0.5, 0.1587], ["Ga", 0.0, 0.8333, 0.1587], ["Ga", 1.0, 0.3333, 0.1587], ["N", 0.0, 0.5, 0.1718], ["N", 0.1667, 0.8333, 0.1718], ["N", 0.0, 0.0, 0.1718], ["N", 0.1667, 0.3333, 0.1718], ["N", 0.3333, 0.6667, 0.1718], ["N", 0.3333, 0.1667, 0.1718], ["N", 0.5, 0.5, 0.1718], ["N", 0.6667, 0.8333, 0.1718], ["N", 0.5, 0.0, 0.1718], ["N", 0.6667, 0.3333, 0.1718], ["N", 0.8333, 0.6667, 0.1718], ["N", 0.8333, 0.1667, 0.1718], ["Ga", 0.0, 0.5, 0.2116], ["Ga", 0.1667, 0.8333, 0.2116], ["Ga", 0.0, 0.0, 0.2116], ["Ga", 0.1667, 0.3333, 0.2116], ["Ga", 0.3333, 0.6667, 0.2116], ["Ga", 0.3333, 0.1667, 0.2116], ["Ga", 0.5, 0.5, 0.2116], ["Ga", 0.6667, 0.8333, 0.2116], ["Ga", 0.5, 0.0, 0.2116], ["Ga", 0.6667, 0.3333, 0.2116], ["Ga", 0.8333, 0.6667, 0.2116], ["Ga", 0.8333, 0.1667, 0.2116], ["N", 0.1667, 0.6667, 0.2247], ["N", 0.3333, 1.0, 0.2247], ["N", 0.1667, 0.1667, 0.2247], ["N", 0.3333, 0.5, 0.2247], ["N", 0.5, 0.8333, 0.2247], ["N", 0.5, 0.3333, 0.2247], ["N", 0.6667, 0.6667, 0.2247], ["N", 0.8333, 1.0, 0.2247], ["N", 0.6667, 0.1667, 0.2247], ["N", 0.8333, 0.5, 0.2247], ["N", 0.0, 0.8333, 0.2247], ["N", 1.0, 0.3333, 0.2247], ["H", 0.3333, 1.0, 0.2455], ["H", 0.1667, 0.1667, 0.2455], ["H", 0.3333, 0.5, 0.2455], ["H", 0.5, 0.8333, 0.2455], ["H", 0.6667, 0.6667, 0.2455], ["H", 0.6667, 0.1667, 0.2455], ["H", 0.8333, 0.5, 0.2455], ["H", 0.0, 0.8333, 0.2455], ["H", 1.0, 0.3333, 0.2455], ["Ga", 0.3244, 0.3007, 0.9407], ["O", 0.7248, 0.7301, 0.7707], ["O", 0.514, 0.5026, 0.6084], ["In", 0.7932, 0.2333, 0.7348], ["O", 0.7559, 0.9936, 0.6491], ["N", 0.0314, 0.9111, 0.915], ["O", 0.1981, 0.2019, 0.9083], ["In", 0.8717, 0.9109, 0.7004], ["Ga", 0.3951, 0.86, 0.883], ["In", 0.863, 0.7281, 0.8957], ["O", 0.9998, 0.5631, 0.8567], ["Ga", 0.0241, 0.5283, 0.7868], ["O", 0.8628, 0.0972, 0.7638], ["Ga", 0.026, 0.2606, 0.7712], ["O", 0.2762, 0.958, 0.6633], ["N", 0.9285, 0.1515, 0.9117], ["O", 0.5843, 0.9215, 0.873], ["Ga", 0.1142, 0.5217, 0.877], ["Ga", 0.1343, 0.8549, 0.791], ["Ga", 0.8482, 0.1538, 0.67], ["In", 0.4983, 0.3341, 0.6341], ["O", 0.3452, 0.1701, 0.9623], ["O", 0.1291, 0.4847, 0.912], ["O", 0.9749, 0.0351, 0.6086], ["Ga", 0.4956, 0.3609, 0.8307], ["Ga", 0.3632, 0.4382, 0.7433], ["N", 0.4233, 0.812, 0.7637], ["O", 0.728, 0.32, 0.9111], ["O", 0.394, 0.2787, 0.7412], ["O", 0.2682, 0.6941, 0.8644], ["N", 0.3425, 0.1616, 0.6134], ["Ga", 0.5077, 0.6562, 0.6222], ["Ga", 0.2673, 0.809, 0.7426], ["Ga", 0.0831, 0.215, 0.7097], ["In", 0.0693, 0.4711, 0.6793], ["In", 0.2099, 0.0883, 0.7473], ["O", 0.357, 0.5932, 0.7251], ["N", 0.102, 0.05, 0.7099], ["O", 0.1876, 0.3507, 0.6084], ["In", 0.4882, 0.0206, 0.7793], ["O", 0.7941, 0.8724, 0.8831], ["O", 0.0081, 0.5017, 0.6064], ["N", 0.2522, 0.651, 0.6657], ["Ga", 0.9931, 0.8077, 0.9475], ["Ga", 0.7433, 0.3606, 0.6796], ["N", 0.5231, 0.7184, 0.8166], ["Ga", 0.8564, 0.3589, 0.6259], ["Ga", 0.377, 0.6737, 0.7915], ["Ga", 0.5869, 0.6155, 0.7968], ["O", 0.6272, 0.4018, 0.8583], ["O", 0.7535, 0.5096, 0.7485], ["O", 0.4941, 0.9959, 0.6119], ["O", 0.8613, 0.8239, 0.6609], ["Ga", 0.7011, 0.3957, 0.7791], ["In", 0.9506, 0.6119, 0.7282], ["Ga", 0.8428, 0.4454, 0.9383], ["Ga", 0.8313, 0.8897, 0.6284], ["O", 0.3934, 0.1713, 0.8194], ["Ga", 0.0677, 0.2059, 0.8814], ["N", 0.279, 0.9614, 0.7644], ["N", 0.8822, 0.1365, 0.7061], ["O", 0.0977, 0.263, 0.8045], ["O", 0.9906, 0.9707, 0.9641], ["N", 0.6816, 0.388, 0.9616], ["O", 0.847, 0.4194, 0.8022], ["In", 0.8078, 0.6255, 0.6485], ["Ga", 0.7358, 0.9741, 0.9023], ["Ga", 0.0321, 0.0756, 0.932], ["O", 0.8115, 0.6887, 0.9639], ["N", 0.1533, 0.2833, 0.9568], ["O", 0.6654, 0.799, 0.7206], ["O", 0.6392, 0.8663, 0.9308], ["N", 0.6322, 0.477, 0.8054], ["Ga", 0.0804, 0.2072, 0.6296], ["O", 0.6301, 0.2624, 0.7084], ["Ga", 0.8967, 0.9137, 0.8518], ["O", 0.8107, 0.1868, 0.6064], ["N", 0.9906, 0.448, 0.9591], ["In", 0.5367, 0.1891, 0.9421], ["Ga", 0.0367, 0.3309, 0.9362], ["O", 0.7175, 0.2095, 0.6559], ["Ga", 0.6952, 0.6458, 0.7348], ["O", 0.4223, 0.8759, 0.7106], ["O", 0.9551, 0.6301, 0.9236], ["O", 0.1319, 0.7926, 0.9649], ["Ga", 0.2021, 0.4218, 0.8264], ["Ga", 0.2837, 0.8153, 0.6843], ["Ga", 0.6052, 0.8862, 0.8356], ["O", 0.1482, 0.7559, 0.7111], ["O", 0.6588, 0.8265, 0.6082], ["O", 0.9845, 0.3013, 0.6485], ["O", 0.7984, 0.9518, 0.8258], ["O", 0.8568, 0.722, 0.7139], ["O", 0.0116, 0.6872, 0.8081], ["Ga", 0.324, 0.996, 0.6259], ["Ga", 0.618, 0.3845, 0.895], ["O", 0.4739, 0.4832, 0.9608], ["In", 0.1854, 0.146, 0.8211], ["O", 0.2457, 0.8806, 0.8227], ["O", 0.3623, 0.6676, 0.6063], ["O", 0.3313, 0.365, 0.8341], ["O", 0.1631, 0.2803, 0.7459], ["Ga", 0.4986, 0.7836, 0.7308], ["N", 0.1919, 0.5706, 0.8085], ["O", 0.0627, 0.985, 0.7893], ["O", 0.3397, 0.8087, 0.918], ["O", 0.414, 0.529, 0.7762], ["O", 0.3873, 0.2516, 0.6778], ["O", 0.1115, 0.3669, 0.8609], ["O", 0.6453, 0.2135, 0.7653], ["O", 0.693, 0.3607, 0.611], ["O", 0.5311, 0.5043, 0.7162], ["O", 0.5386, 0.6387, 0.6572], ["O", 0.1885, 0.3784, 0.6907], ["Ga", 0.5004, 0.3207, 0.7093], ["O", 0.6456, 0.4449, 0.6649], ["O", 0.8775, 0.7353, 0.853], ["O", 0.3463, 0.6933, 0.9632], ["In", 0.1876, 0.6474, 0.6258], ["O", 0.9021, 0.4239, 0.7056], ["O", 0.0924, 0.6752, 0.7608], ["O", 0.5407, 0.0068, 0.8205], ["O", 0.9768, 0.3859, 0.7587], ["Ga", 0.2148, 0.0872, 0.6772], ["In", 0.3892, 0.5569, 0.6851], ["Ga", 0.6503, 0.5341, 0.9481], ["N", 0.3804, 0.0204, 0.8759], ["O", 0.8405, 0.7206, 0.6108], ["Ga", 0.1548, 0.6916, 0.834], ["Ga", 0.6635, 0.0598, 0.6279], ["In", 0.1622, 0.6508, 0.9394], ["In", 0.8237, 0.5454, 0.833], ["In", 0.8425, 0.9312, 0.7852], ["O", 0.6775, 0.5621, 0.9109], ["O", 0.0864, 0.1164, 0.6591], ["O", 0.4597, 0.2899, 0.9163], ["N", 0.0789, 0.0682, 0.8582], ["Ga", 0.4058, 0.0318, 0.8387], ["N", 0.5395, 0.025, 0.9615], ["Ga", 0.4806, 0.855, 0.9438], ["O", 0.9021, 0.4979, 0.6551], ["O", 0.195, 0.8282, 0.6094], ["In", 0.2049, 0.0239, 0.8888]]}, "definitions": "The barrier for holes is the channel's valence edge less the insulator's, and that for electrons is the insulator's conduction edge less the channel's. By our own rule, the glass's valence edge passes over one filled level for every 20 anions, which in oxides usually puts it 0.2 to 0.7 eV under the highest, and with nitrogen can put it further. Its conduction edge passes over up to as many empty levels that are spread over fewer than ten atoms.", "run_times": ["r²SCAN and HSE06 on the channel's crystal (4 atoms): 11 s on 16 vCPUs (Intel Xeon).", "melt, quench and vibrations of the glass with PET-MAD, 6 runs (125 atoms): 2,183 to 3,270 s each on 4 vCPUs (AMD EPYC).", "r²SCAN relaxation of the glass in the DFT code, 5 runs (125 atoms): 107 to 531 s each on 16 vCPUs (AMD EPYC, Intel Xeon).", "levels of the glass in the DFT code, once with HSE06 and twice with dielectric-dependent PBE0, 5 runs (125 atoms): 410 to 652 s each on 16 vCPUs (AMD EPYC).", "r²SCAN relaxation of the glass in the DFT code, with no result: 263 s on 16 vCPUs (AMD EPYC).", "melt and quench of the insulator on the channel with PET-MAD, 10 runs (311 atoms): 1,279 to 1,990 s each on 16 vCPUs (AMD EPYC).", "r²SCAN relaxation of the stack in the DFT code, 10 runs (401 atoms): 484 to 831 s each on 16 vCPUs (AMD EPYC, Intel Xeon)."]}